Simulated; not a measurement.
{"formula": "Sr2CuPtO6", "space_group": "P2_1/c", "property": "relaxed structure and formation energy", "method": {"name": "r²SCAN", "program": "our DFT code", "known_error": "On oxides and halides in our tests, it missed measured formation enthalpies by 0.07 eV per atom and volumes by 1% on average. Its competing phases and elements may have used any of our builds. Put on one zero, their energies agreed within 0.13 meV per atom in nine of ten, but about one magnetic run in fifty ended in another state."}, "notes": ["A learned potential took the relaxation's first steps, and DFT finished it. No distortion of lower symmetry was looked for, except any that an order of spins or orbitals brings, so the crystal may be unstable against one.", "The values with spin–orbit coupling rest on a further run, with no atom moved and the spins started along c. All the others leave it out. In our tests on six compounds, our DFT code and VASP differed by 0.01 eV per atom on average in the coupling's effect on the formation energy.", "The hull is built from a list of measured and predicted phases of these elements, in the same method. Most of those were relaxed by a learned potential and then loosely by DFT, which in a few left the potential's cell as it was.", "In our tests the cohesive energies of 22 transition metals missed by 0.4 eV per atom on average, and a compound carries its elements' errors in proportion.", "The states at the Fermi level are averaged over about 0.1 eV.", "A label such as O1 counts that element's sites, in the structure's order.", "Through its 9 O, Sr shares faces with 1 Cu and 1 Pt, edges with 6 Sr, 3 Cu and 3 Pt, and corners with 6 Sr. Through its 6 O, Cu shares faces with 2 Sr, edges with 6 Sr, and corners with 6 Pt. Through its 6 O, Pt shares faces with 2 Sr, edges with 6 Sr, and corners with 6 Cu.", "The formation energy is relative to fcc Sr (ferromagnetic in r²SCAN, unlike the real metal; the moments lower that metal by about 8 meV per Sr atom), fcc Cu, fcc Pt and O₂ molecules.", "Our list of phases has no other structure of this formula, so none was compared.", "Without a U, r²SCAN can turn an insulating oxide or halide with moments into a metal.", "The magnetic orders were compared without spin–orbit coupling, which is strong on Pt, and can change which is lowest.", "r²SCAN can give a metal moments that are too large, or that the real one lacks, and can choose the wrong order."], "structure": {"cell": {"a": 5.582, "b": 5.536, "c": 9.637, "beta": 125.41}, "sites": [["Sr", "4e", 0.2535, 0.0293, 0.7494], ["Cu", "2a", 0, 0, 0], ["Pt", "2d", 0.5, 0, 0.5], ["O", "4e", 0.1891, 0.0048, 0.2519], ["O", "4e", 0.2538, 0.7154, 0.0338], ["O", "4e", 0.3187, 0.2178, 0.0314]], "relaxed_in": "r²SCAN", "before_relaxation": {"source": "a calculated one from the Alexandria database", "space_group": "P2_1/c", "cell": {"a": 5.658, "b": 5.656, "c": 9.744, "beta": 125.47}, "sites": [["Sr", "4e", 0.2552, 0.0373, 0.7494], ["Cu", "2a", 0, 0, 0], ["Pt", "2d", 0.5, 0, 0.5], ["O", "4e", 0.1825, 0.0101, 0.2519], ["O", "4e", 0.254, 0.7102, 0.0368], ["O", "4e", 0.3283, 0.2153, 0.0355]]}}, "values": {"formation_energy_eV_per_atom": -1.631, "energy_above_hull_meV_per_atom": 59, "cohesive_energy_eV_per_atom": 4.65, "band_gap_eV": 0.0, "states_at_fermi_level_per_eV_per_atom": 0.45, "unenhanced_sommerfeld_coefficient_mJ_per_K2_per_mol_of_atoms": 1.06, "density_g_per_cm3": 7.25, "volume_Å3_per_atom": 12.14, "magnetic_order": "ferromagnetic", "kind_of_order_is_decided_in_this_method": true, "net_moment_μB_per_formula_unit": 3.0, "formation_energy_with_spin_orbit_eV_per_atom": -1.649, "band_gap_with_spin_orbit_eV": 0.0, "states_at_fermi_level_with_spin_orbit_per_eV_per_atom": 0.47, "dimensions_of_bonding": 3, "is_polar": false, "nearest_neighbours_Å": {"Pt–O": 1.98, "Cu–O": 2.01, "Sr–O": 2.47}, "neighbours": {"Sr": "9 O at 2.47 to 2.98 Å [1 more O at 3.12 Å]", "Cu": "6 O (2 at 2.01 and 4 at 2.02 Å) [CuO₆ octahedron]", "Pt": "6 O at 1.98 Å [PtO₆ octahedron]", "O1": "1 Pt at 1.98 Å, 1 Cu at 2.01 Å (Pt–O–Cu 160°) and 3 Sr (1 at 2.47, 1 at 2.61 and 1 at 2.98 Å)", "O2": "1 Pt at 1.98 Å, 1 Cu at 2.02 Å (Pt–O–Cu 159°) and 3 Sr (1 at 2.48, 1 at 2.70 and 1 at 2.75 Å)", "O3": "1 Pt at 1.98 Å, 1 Cu at 2.02 Å (Pt–O–Cu 159°) and 3 Sr (1 at 2.49, 1 at 2.72 and 1 at 2.73 Å)"}, "shortest_distances_of_other_pairs_Å": {"Sr–Cu": 3.26, "Sr–Pt": 3.27, "Sr–Sr": 3.9, "Cu–Pt": 3.93}, "lowest_mixture_of_other_formulas": [{"formula": "Sr2Pt3O9", "space_group": "I23", "share_of_atoms": 0.382, "formation_energy_eV_per_atom": -1.404, "structure_is_by_analogy": true}, {"formula": "SrCu2O4", "space_group": "I4_1/a", "share_of_atoms": 0.35, "formation_energy_eV_per_atom": -1.467, "structure_is_by_analogy": true}, {"formula": "Sr4PtO6", "space_group": "R-3c", "share_of_atoms": 0.2, "formation_energy_eV_per_atom": -2.488, "structure_is_from": "the Materials Project"}, {"formula": "SrO2", "space_group": "C2/c", "share_of_atoms": 0.068, "formation_energy_eV_per_atom": -2.097, "structure_is_from": "OQMD"}], "energy_above_that_mixture_meV_per_atom": 59}, "notes_on_the_results": {"notes": ["The SrO₂ in the mixture lies 9 meV per atom below a measured form, which is in space group I4/mmm (COD 1010114)."]}, "run_times": {"relaxation_and_ground_state": ["The learned potential PET-MAD, first guess at the structure, which DFT may not use (20 atoms): 12 s on 4 vCPUs (Intel Xeon).", "Our DFT code, r²SCAN single point (20 atoms, 36 k-points, spin-polarised): 15 s on 4 vCPUs (AMD EPYC).", "Our DFT code, r²SCAN single point, 28 runs: from 7 s (20 atoms, 120 k-points, spin-polarised, light settings) to 95 s (40 atoms, 196 k-points, spin-polarised) on 16 vCPUs, summing to 15 min.", "Our DFT code, r²SCAN relaxation, 3 runs (spin-polarised): from 30 s (20 atoms, 150 k-points, 5 steps) to 2.1 min (40 atoms, 100 k-points, 7 steps) on 16 vCPUs (AMD EPYC), summing to 3.2 min.", "Our DFT code, r²SCAN single point with band energies, 2 runs (20 atoms, 392 k-points, spin-polarised): 36 s (bands at 10 k-points) and 58 s (bands at 261 k-points) on 16 vCPUs (AMD EPYC).", "Our DFT code, r²SCAN single point with density of states (20 atoms, 72 k-points, 576-point k-mesh for the density of states, spin-polarised): 21 s on 16 vCPUs (AMD EPYC).", "Our DFT code, r²SCAN+SOC single point with density of states (20 atoms, 72 k-points, 576-point k-mesh for the density of states): 1.8 min on 16 vCPUs (AMD EPYC).", "Together these used 5.9 vCPU-hours."]}}